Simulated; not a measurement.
{"material": "amorphous Si₇₀Sr₂₄Al₆ oxynitride with 68% N", "nominal_atomic_percent": {"Al": 2.62, "N": 38.32, "O": 18.03, "Si": 30.55, "Sr": 10.48}, "how_its_cells_were_made": "The learned potential PET-MAD-S 1.6 cooled 6 melts of about 101 atoms (starting temperature 3800 to 4000 K) at 83 to 89 K/ps, with its pressure corrected to DFT's, to 45% of their starting temperature, and then to 300 K in a few ps. VASP, in r²SCAN+rVV10 without spin, then relaxed each glass's atoms and volume at 0 K. Springs kept the hot anions from pairing. So fast a quench leaves more disorder than a real glass has, and the composition may really crystallise or unmix.", "cell": "Number 6 of 6. One cell's values scatter about the glass's.", "atoms_in_the_cell": {"Al": 3, "N": 39, "O": 18, "Si": 31, "Sr": 10}, "structure": {"method": "A learned potential's quench, last relaxed in r²SCAN+rVV10 by our DFT code.", "cubic_cell_side_angstrom": 11.029, "positions_angstrom": {"Al": [[4.5, 8.7, 9.45], [9.43, 2.5, 8.45], [7.56, 0.18, 2.14]], "N": [[10.63, 7.72, 2.51], [9.83, 9.27, 5.18], [4.98, 5.46, 0.27], [6.23, 1.61, 5.04], [3.79, 9.31, 2.35], [8.96, 1.04, 7.4], [9.04, 9.97, 2.0], [4.1, 0.45, 6.88], [10.64, 5.28, 7.04], [0.17, 10.39, 3.33], [8.31, 6.29, 9.0], [0.51, 3.4, 0.06], [4.16, 3.68, 3.46], [5.0, 9.95, 10.7], [3.54, 6.15, 8.82], [6.83, 3.5, 10.17], [10.92, 2.5, 7.4], [7.15, 3.67, 3.33], [1.57, 10.14, 6.1], [4.45, 6.85, 6.23], [10.83, 5.82, 9.8], [10.4, 7.69, 7.44], [3.39, 8.89, 7.92], [3.51, 7.87, 10.93], [4.15, 3.42, 9.56], [2.29, 2.72, 1.7], [1.7, 0.48, 10.63], [8.61, 1.21, 3.21], [10.79, 1.47, 1.5], [8.95, 2.81, 5.26], [7.57, 5.73, 1.39], [9.42, 5.33, 3.5], [2.23, 5.23, 0.02], [7.7, 7.6, 6.5], [9.22, 2.06, 10.19], [1.02, 5.18, 2.61], [6.3, 5.47, 7.86], [8.71, 9.59, 8.2], [1.71, 4.13, 8.46]], "O": [[4.0, 1.02, 2.89], [10.88, 0.94, 5.29], [0.4, 6.65, 4.79], [6.64, 10.52, 6.74], [8.42, 3.82, 8.06], [5.92, 7.87, 1.25], [1.91, 6.84, 6.71], [4.81, 10.25, 4.75], [7.23, 0.97, 0.61], [4.95, 2.7, 0.97], [3.99, 4.23, 6.93], [6.09, 8.04, 8.91], [5.48, 5.95, 3.02], [5.88, 4.84, 5.28], [6.19, 10.38, 2.67], [9.19, 3.64, 1.48], [7.04, 0.74, 9.12], [1.45, 3.87, 5.63]], "Si": [[9.99, 6.22, 8.42], [4.56, 8.84, 0.9], [1.31, 1.72, 0.61], [5.15, 5.38, 6.63], [5.66, 4.4, 3.7], [9.99, 9.08, 3.27], [5.2, 3.81, 10.77], [1.61, 4.31, 1.32], [0.33, 6.72, 6.41], [4.64, 10.54, 3.1], [7.4, 4.68, 8.94], [10.01, 2.68, 0.51], [3.56, 6.22, 10.58], [3.92, 2.55, 2.24], [9.84, 1.8, 6.21], [3.06, 10.15, 6.81], [0.22, 10.37, 5.09], [9.97, 0.38, 2.54], [3.32, 7.22, 7.45], [7.67, 2.22, 4.31], [5.54, 0.34, 5.87], [7.05, 7.08, 8.0], [7.8, 10.97, 7.8], [6.01, 6.24, 1.42], [7.52, 1.87, 10.32], [9.08, 8.62, 6.78], [0.7, 3.92, 7.08], [8.28, 4.65, 2.44], [3.39, 4.41, 8.5], [10.82, 6.22, 3.27], [1.01, 4.7, 9.93]], "Sr": [[1.57, 9.37, 1.25], [6.07, 8.08, 4.62], [7.35, 9.56, 10.53], [0.12, 10.86, 8.54], [4.05, 0.94, 9.64], [9.42, 6.88, 0.46], [10.89, 3.13, 3.69], [2.76, 5.76, 4.43], [8.35, 5.06, 5.78], [3.33, 2.31, 5.41]]}}, "density": {"method": "The volume that VASP's r²SCAN+rVV10 gave after the learned potential's quench.", "known_error": "It was 4% from the measured density (root mean square) in 45 oxide glasses and dense films.", "g_per_cm3": 3.3}, "thermal_conductivity": {"method": "Calculated by the harmonic theory of Allen and Feldman, in r²SCAN+rVV10 without spin, by our plane-wave PAW DFT code. That relaxed the cell's atoms again at its volume, to 0.003 eV/Å, and found its force constants by perturbation theory, at 500 eV and Γ. They were interpolated to 4×4×4 wavevectors, with the long-ranged forces of the Born charges. A mode's diffusivity sums its couplings to the others by the heat flux, and we gave that sum's delta function a Gaussian's standard deviation of 1.5 meV, which is four spacings of the lower half of the modes. The modes have Bose–Einstein statistics, and the structure is frozen at every temperature. Anharmonicity, the long free paths of sound waves, any electrons' heat and a film's interfaces are left out.", "known_error": "It usually reads low, and it failed its check on films. For about 55 bulk oxide glasses at room temperature, it gave a median 0.8 of the measured value, and 0.65 to 1.1 for eight in ten. About a quarter of those were measured as diffusivities, which we multiplied by our own heat capacities. For 19 oxide and nitride films the median was 0.8 too, but that range was 0.5 to 1.6, and it predicted the changes between one laboratory's films no better than assuming none. In–Zn and In–Ga–Zn oxides read 0.45 to 0.75, and no oxide of Hf or Zr could be checked. Other temperatures are nearly unchecked, and the cold values can be much lower still, as Si₃N₄'s was at 100 K.", "at_300_k_w_per_m_k": 0.887, "along_x_y_and_z_at_300_k_w_per_m_k": [0.925, 0.825, 0.911], "by_temperature_w_per_m_k": {"100 K": 0.364, "150 K": 0.555, "200 K": 0.699, "250 K": 0.806, "300 K": 0.887, "400 K": 0.996, "500 K": 1.06, "600 K": 1.1}}, "dielectric_response": {"method": "Perturbation theory in r²SCAN+rVV10 by our DFT code, on a shifted 2×2×2 mesh, with the ions' part from the harmonic modes at Γ. One soft mode can dominate that part in a cell.", "known_error": "These weren't themselves checked against measurements. In 356 oxide cells both constants were a median 2% above those of a method in VASP, whose static constant erred by about 25% against measured oxides. That one was 1.6 to 1.8 times too high for five of nine films with much La or Zr, and only 0.4 to 0.6 of the four highest measured constants, those of Nb₂O₅, SrTa₂O₆, LaLuO₃ and a bismuth borate.", "electronic_dielectric_constant": 3.56, "static_dielectric_constant": 8.81, "mean_born_charges_e": {"Al": 2.57, "N": -2.36, "O": -2.05, "Si": 3.12, "Sr": 2.45}}, "run_times": ["r²SCAN+rVV10 relaxation, perturbation theory with a field and Allen–Feldman sums in our DFT code (101 atoms): 397 s on 16 vCPUs (AMD EPYC)."]}